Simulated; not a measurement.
{"formula": "Na2Hf(PO4)2", "space_group": "P-3", "property": "effective masses", "method": {"name": "r²SCAN without spin–orbit coupling or phonons, as the bare bands' conductivity masses, averaged over each edge's carriers at 300 K", "program": "The DFT code and BoltzTraP2 26.3.1", "known_error": "We have no test on bands as narrow as its holes', whose masses depend strongly on the functional, and whose real carriers often hop as small polarons, while in our tests the electrons' masses of 12 semiconductors were 8% off HSE06's."}, "notes": ["A carrier's mass is the harmonic mean over directions.", "The distance to the next band is the least at one k-point, among the states within 0.1 eV of the edge.", "A density-of-states mass gives the effective density of states at 300 K, and can lie under the conductivity mass where a band isn't parabolic.", "Coordinates of k are in the reciprocal axes of the conventional cell.", "The remaining notes are on the crystal's structure and ground state.", "The gap in r²SCAN is typically 20 to 30% too narrow, by our tests."], "values": {"electron_mass_mₑ": 2.7, "electron_masses_by_direction_mₑ": {"in the ab plane": 2.5, "along c": 3.3}, "electron_density_of_states_mass_mₑ": 2.0, "effective_density_of_conduction_states_at_300_K_per_cm3": 7e+19, "conduction_bottom_at": "Γ", "distance_to_the_next_conduction_band_eV": 0.17, "hole_mass_mₑ": 7.3, "hole_masses_by_direction_mₑ": {"in the ab plane": 8.0, "along c": 6.2}, "hole_density_of_states_mass_mₑ": 18, "effective_density_of_valence_states_at_300_K_per_cm3": 1.9e+21, "valence_top_at": "near k = (0.14, −0.05, 0.13)", "distance_to_the_next_valence_band_eV": 0.0}, "structure": {"cell": {"a": 4.985, "c": 8.376}, "sites": [["Na", "2d", "1/3", "2/3", 0.3464], ["Hf", "1a", 0, 0, 0], ["P", "2d", "1/3", "2/3", 0.7888], ["O", "2d", "1/3", "2/3", 0.61], ["O", "6g", 0.059, 0.3608, 0.8537]], "relaxed_in": "r²SCAN", "starting_structure": "a calculated one, made by putting other elements into a structure from the Materials Project or the Crystallography Open Database and relaxing it with the learned potential PET-OMat"}, "ground_state": {"method": "r²SCAN", "program": "dft", "energy_above_hull_meV_per_atom": 12, "magnetic_order": "none"}, "notes_on_the_results": {"notes": ["The valence band comes within 0.02 eV of its top at Γ too."]}, "run_times": {"this_property": ["r²SCAN single point with band energies, 2 runs (13 atoms, 75 k-points): 5 s (bands at 1 k-point) and 13 s (bands at 68 k-points) on 4 vCPUs (Intel Xeon).", "r²SCAN single point with band energies, 4 runs (13 atoms, 75 k-points): from 9 s (bands at 297 k-points) to 12 s (bands at 320 k-points) on 16 vCPUs (Intel Xeon), summing to 44 s.", "BoltzTraP2, band interpolation and Boltzmann transport (13 atoms, 7 bands, 465 irreducible k-points): 7 s on 4 vCPUs (AMD EPYC).", "Together these used 13 vCPU-minutes."]}}